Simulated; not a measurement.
{"formula": "C11H23FeN2SSi2", "space_group": "P-1", "property": "refractive index and optical absorption", "method": {"name": "r²SCAN+rVV10 by independent particles, moved to HSE06's gap, without excitons, local fields, phonons or spin–orbit coupling", "program": "dft", "known_error": "We have no test on magnets, and in our tests on 54 other crystals with direct gaps over 1.2 eV, it missed the refractive index measured below the gap by 3% on average."}, "notes": ["In a magnet one shift for all transitions is crude, and those within an ion's own shell, which colour many such crystals, are missing.", "HSE06 can open a false gap in a magnetic chalcogenide, pnictide or intermetallic compound of V, Cr, Fe, Co or Ni that is really a metal, or make a real gap far too wide: in one of our tests three times the measured one.", "The onsets share the error of HSE06's gap. In our tests on 44 magnetic insulators of 3d metals, HSE06 missed the measured gap, mostly an edge of absorption, by 0.7 eV on average, and was usually too wide.", "Coordinates of k are in the reciprocal axes of the conventional cell.", "The remaining notes are on the crystal's structure and ground state.", "Without a U, the gap in r²SCAN+rVV10 of a compound with moments on an open d shell can be several times too narrow.", "r²SCAN+rVV10 can choose the wrong magnetic order, or give one to a crystal that really has none."], "structure": {"cell": {"a": 8.963, "b": 9.086, "c": 11.235, "alpha": 106.25, "beta": 95.13, "gamma": 115.11}, "sites": [["N", "2i", 0.2128, 0.1801, 0.2813], ["N", "2i", 0.2503, 0.3706, 0.0816], ["H", "2i", 0.0469, 0.5095, 0.4171], ["H", "2i", 0.0119, 0.6176, 0.747], ["H", "2i", 0.0803, 0.0012, 0.5818], ["H", "2i", 0.0638, 0.2998, 0.9247], ["H", "2i", 0.1122, 0.8155, 0.3083], ["H", "2i", 0.1538, 0.845, 0.5453], ["H", "2i", 0.1776, 0.9645, 0.7068], ["H", "2i", 0.2022, 0.5343, 0.3288], ["H", "2i", 0.1834, 0.4472, 0.6119], ["H", "2i", 0.1835, 0.7874, 0.1651], ["H", "2i", 0.2078, 0.5802, 0.8882], ["H", "2i", 0.2516, 0.2892, 0.6015], ["H", "2i", 0.3037, 0.804, 0.3054], ["H", "2i", 0.3752, 0.4772, 0.5674], ["H", "2i", 0.3837, 0.1303, 0.5448], ["H", "2i", 0.3948, 0.8997, 0.7504], ["H", "2i", 0.3878, 0.2538, 0.7893], ["H", "2i", 0.4473, 0.4609, 0.2365], ["H", "2i", 0.4129, 0.7187, 0.762], ["H", "2i", 0.4373, 0.8578, 0.514], ["H", "2i", 0.4619, 0.0747, 0.1176], ["H", "2i", 0.4905, 0.8085, 0.034], ["H", "2i", 0.4732, 0.6759, 0.474], ["Fe", "2i", 0.1188, 0.1307, 0.1061], ["Si", "2i", 0.1178, 0.2688, 0.3871], ["Si", "2i", 0.346, 0.0943, 0.3121], ["C", "2i", 0.0857, 0.4387, 0.3413], ["C", "2i", 0.0936, 0.9016, 0.6113], ["C", "2i", 0.1849, 0.4031, 0.9858], ["C", "2i", 0.2242, 0.8528, 0.2686], ["C", "2i", 0.2456, 0.38, 0.5575], ["C", "2i", 0.2663, 0.5588, 0.9658], ["C", "2i", 0.4006, 0.4931, 0.1602], ["C", "2i", 0.4225, 0.6854, 0.047], ["C", "2i", 0.464, 0.1828, 0.4839], ["C", "2i", 0.4906, 0.6514, 0.1455], ["C", "2i", 0.4851, 0.8576, 0.7799], ["S", "2i", 0.152, 0.9419, 0.9539]], "relaxed_in": "r²SCAN+rVV10", "starting_structure": "a measured one from the Crystallography Open Database"}, "values": {"refractive_index_at_long_wavelengths": 1.74, "electronic_permittivity": 3.03, "refractive_index_at_589_nm": 1.79, "refractive_index_at_589_nm_by_polarisation": {"at 42° from c": 1.73, "at 5° from b": 1.75, "at 51° from c": 1.89}, "birefringence_at_long_wavelengths": 0.133, "birefringence_at_589_nm": 0.156, "abbe_number": 17, "onset_of_direct_absorption_at_1_per_μm_eV": 3.25, "onset_above_band_gap_eV": 0.03, "onset_of_direct_absorption_at_10_per_μm_eV": 3.82, "direct_absorption_at_589_nm_per_μm": 0, "efficiency_of_an_ideal_solar_cell_0.5_μm_thick_by_direct_absorption_percent": 2.0}, "ground_state": {"method": "r²SCAN+rVV10", "program": "dft", "energy_above_hull_meV_per_atom": 138, "magnetic_order": "antiferromagnetic"}, "notes_on_the_results": {"notes": ["Every transition is moved up by 1.28 eV, which makes the least direct gap 3.25 eV, as in HSE06. The band gap in HSE06 is 3.22 eV, and without phonons nothing is absorbed between the two.", "The transition across r²SCAN+rVV10's least direct gap, at the zone-boundary point k = (0, 0.5, −0.5), is weak: its Kane energy 2|p|²/m is 0.01 eV, as a mean over polarisations. No transition at that point up to 3.0 eV higher has a mean Kane energy of 1 eV.", "Some polarisation reaches 1 per μm at 3.25 eV, and at 3.51 eV all of them do, a spread of 0.26 eV. The first polarisation lies at 4° from a and the last at 24° from b, 81° apart. In between, the strongest absorption falls back to 0.17 per μm, at 3.40 eV.", "Up to 10 eV, the mean ε₂, smoothed by 0.1 eV, has peaks of 1.8 at 4.0 eV, 1.2 at 4.7 eV, 1.4 at 5.9 eV and 3.0 at 6.8 eV.", "The remaining notes are on the crystal's structure and ground state.", "Its volume ends 6% smaller than in the measured structure from which it began. The calculation leaves out thermal and zero-point expansion."]}, "run_times": {"this_property": ["HSE06 single point with band energies (80 atoms, 12 k-points, bands at 8 k-points, spin-polarised): 3.2 min on 32 vCPUs (Intel Xeon).", "r²SCAN+rVV10 single point with independent-particle optics (80 atoms, 60 k-points, 306 bands, k·p interpolation between the k-points, spin-polarised): 9.4 min on 16 vCPUs (Intel Xeon).", "r²SCAN+rVV10 single point with independent-particle optics (80 atoms, 60 k-points, 1 k-point for the optics, 113 empty bands, spin-polarised): 7.8 min on 16 vCPUs (Intel Xeon).", "Together these used 6.3 vCPU-hours."]}}